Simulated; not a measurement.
{"formula": "CoTi(PO4)2", "space_group": "P-1", "property": "band gap", "method": {"name": "HSE06, without phonons or spin–orbit coupling", "program": "dft", "known_error": "In our tests on 44 magnetic insulators of 3d metals, HSE06 missed the measured gap, mostly an edge of absorption, by 0.7 eV on average, and was usually too wide."}, "notes": ["Whether the gap is direct is judged in the zone of the magnetic cell, which is twice as large as the crystal's primitive cell and folds its bands.", "Excitations within a partly filled d shell can absorb light far below this gap.", "The remaining notes are on the crystal's structure and ground state.", "r²SCAN+U can choose the wrong magnetic order, or give one to a crystal that really has none.", "With a U, an order of the d orbitals can distort a crystal far more than it really does."], "structure": {"cell": {"a": 4.857, "b": 5.846, "c": 9.832, "alpha": 90.08, "beta": 90.81, "gamma": 90.38}, "sites": [["Co", "2i", 0.0504, 0.2489, 0.2732], ["Ti", "2i", 0.4535, 0.2497, 0.7739], ["P", "2i", 0.1275, 0.7496, 0.4057], ["P", "2i", 0.4243, 0.7503, 0.9061], ["O", "2i", 0.1622, 0.7469, 0.5564], ["O", "2i", 0.1769, 0.2474, 0.6373], ["O", "2i", 0.2689, 0.2453, 0.1063], ["O", "2i", 0.2782, 0.5499, 0.3312], ["O", "2i", 0.2798, 0.9581, 0.8352], ["O", "2i", 0.2833, 0.9498, 0.3333], ["O", "2i", 0.2841, 0.5423, 0.8315], ["O", "2i", 0.3471, 0.7465, 0.0578]], "relaxed_in": "r²SCAN+U (U = 2.3 eV on Co and 1.4 eV on Ti)", "starting_structure": "a calculated one from the Materials Project"}, "values": {"band_gap_eV": 3.51, "gap_type": "direct", "least_direct_gap_eV": 3.51, "sizes_of_the_largest_moments_within_atomic_spheres_μB": {"Co": 2.59}}, "ground_state": {"method": "r²SCAN+U", "program": "dft", "energy_above_hull_meV_per_atom": 34, "band_gap_eV": 2.65, "magnetic_order": "antiferromagnetic"}, "notes_on_the_results": {"notes": ["The remaining notes are on the crystal's structure and ground state.", "The crystal's structure is within 0.1 Å of space group P2_1/m.", "The crystal's relaxation began in space group P2_1/m with 24 atoms in the primitive cell, and didn't keep that symmetry."]}, "run_times": {"this_property": ["HSE06 single point with band energies (48 atoms, 18 k-points, bands at 8 k-points, spin-polarised): 2.7 min on 32 vCPUs (AMD EPYC)."]}}